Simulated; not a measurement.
{"formula": "Co2B", "space_group": "I4/mcm", "property": "dilute substitutional solute", "of": {"solute": "W"}, "method": {"name": "r²SCAN supercell, relaxed in a fixed cell and corrected for its strain", "program": "dft", "known_error": "In pure non-magnetic metals, plain r²SCAN missed 22 measured heats of solution by 0.13 eV on average and up to 0.5, 32 changes of volume by 0.6 Å³ and up to 3.8, with transition metals' the worst, and 18 bindings with a vacancy by 0.07 eV and up to 0.2, and all three heats at saturation were 0.3 to 0.7 eV too high; no compound was checked; no magnet was checked in this functional."}, "notes": ["One atom of W took the place of one of Co or B in a ferromagnetic supercell of 96 atoms that repeats every 9.8 Å, and the atoms were relaxed in the fixed cell. Each of two unlike sites was calculated.", "No site between the atoms was calculated. Each relaxation kept its starting symmetry, so a lower form with less would have been missed. Zero-point motion and the entropy of vibrations are left out.", "The remaining notes are on the crystal's structure and ground state.", "r²SCAN puts the magnetic metals Cr, Fe and Co too low in energy beside many of their compounds, so one that has been made can seem unstable, most of all where that element is among its competing phases.", "r²SCAN can give a metal moments that are too large, or that the real one lacks, and can choose the wrong order."], "structure": {"cell": {"a": 4.92, "c": 4.26}, "sites": [["Co", "8h", 0.1689, 0.6689, 0], ["B", "4a", 0, 0, 0.25]], "relaxed_in": "r²SCAN", "starting_structure": "a measured one from the Crystallography Open Database"}, "values": {"replaces": "Co", "heat_of_solution_from_its_element_eV": 0.8, "chemical_potential_of_the_replaced_atom_for_that_heat_from_its_element_eV": 0.0, "heat_of_solution_at_saturation_eV": 1.33, "change_of_volume_Å3_per_solute_atom": 6.2, "solute_moment_μB": 0.1}, "ground_state": {"method": "r²SCAN", "program": "dft", "energy_above_hull_meV_per_atom": 9, "magnetic_order": "ferromagnetic"}, "notes_on_the_results": {"notes": ["Its heat of solution on Co is 0.80 eV, counted from bcc W (space group Im-3m). That is for the growth of the host that favours the solute most, with a chemical potential, counted from the element at 0 K, of 0.00 eV for Co, in equilibrium with solid CoB from the Materials Project. It would be 4.72 eV on B, in the growth that favours each. At saturation the heat on Co is 1.33 eV, with chemical potentials, counted from the elements at 0 K, of −0.54 eV for W and 0.00 eV for Co, in equilibrium with solid WCoB from the Materials Project. The higher that is, the less dissolves.", "Relaxing moves the nearest atoms: 4 B by 0.13 Å outwards on average; 3 Co by 0.05 Å outwards on average. By the cell's stress and the host's bulk modulus, each atom of W would swell the crystal by 6.2 Å³, or 72% of a mean atom's volume. For the fixed cell's strain, 0.03 eV has been taken off its energy there. For so large a misfit, larger cells changed the heats by up to 0.2 eV in our tests. The W has a moment of 0.12 μB, along the host's. It changes the crystal's net moment by −2.82 μB."]}, "run_times": {"this_property": ["Choice of a supercell: 2 s on 16 vCPUs (Intel Xeon).", "r²SCAN single point, 8 runs (spin-polarised): from 36 s (6 atoms, 3,200 k-points) to 7.7 min (96 atoms, 200 k-points) on 16 vCPUs, summing to 16 min.", "r²SCAN single point (96 atoms, 200 k-points, spin-polarised): 7.2 min on 32 vCPUs (AMD EPYC).", "r²SCAN relaxation in a fixed cell, 4 runs (96 atoms, 16 k-points, spin-polarised): from 1.7 min (4 steps) to 2.6 min (6 steps) on 16 vCPUs, summing to 8.8 min.", "Together these used 10 vCPU-hours.", "Its runs, timed or not, include those on the perfect crystal, but not any shared ones behind its elements' energies and its competing phases."]}}